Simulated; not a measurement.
{"formula": "Na3PbF6", "space_group": "R3", "property": "band gap", "method": {"name": "HSE06, without phonons or spin–orbit coupling, but for the values that name the coupling", "program": "dft", "known_error": "We have no test on such magnets, and in our tests on 44 magnetic insulators of 3d metals HSE06 missed the measured gap by 0.7 eV on average."}, "notes": ["Whether the gap is direct is judged in the zone of the magnetic cell, which is twice as large as the crystal's primitive cell and folds its bands.", "That is with the moments along c, and is only an estimate, since a magnet's band edges may be other states in the two methods.", "The remaining notes are on the crystal's structure and ground state.", "r²SCAN can choose the wrong magnetic order, or give one to a crystal that really has none."], "caution": "The crystal's structure or ground state is in some doubt; see the notes after the results.", "values": {"band_gap_eV": 1.28, "gap_type": "indirect", "least_direct_gap_eV": 1.57, "band_gap_with_spin_orbit_eV": 1.28, "sizes_of_the_largest_moments_within_atomic_spheres_μB": {"Pb": 0.19, "F": 0.12}}, "structure": {"cell": {"a": 5.818, "c": 14.976}, "sites": [["Na", "3a", 0, 0, 0], ["Na", "3a", 0, 0, 0.2136], ["Na", "3a", 0, 0, 0.499], ["Pb", "3a", 0, 0, 0.7123], ["F", "9b", 0.038, 0.3716, 0.7724], ["F", "9b", 0.0496, 0.6694, 0.2777]], "relaxed_in": "r²SCAN", "starting_structure": "a calculated one from the Alexandria database"}, "ground_state": {"method": "r²SCAN", "program": "dft", "energy_above_hull_meV_per_atom": 64, "band_gap_eV": 0.41, "band_gap_with_spin_orbit_eV": 0.41, "magnetic_order": "antiferromagnetic"}, "notes_on_the_results": {"notes": ["Spin–orbit coupling doesn't change the gap in r²SCAN on this structure, and so is taken not to change HSE06's.", "The coupling changes the ground state's gap by at most a third, and on average narrows its direct gaps by under a third of the least one, so the bands are taken not to be inverted by it.", "The remaining notes are on the crystal's structure and ground state.", "By the formula's charges, its Pb has a partly filled s shell, so in the real crystal those ions may split into two valences, and have no moments. In our tests the lowest forms of BaBiO₃, SrBiO₃ and BiO₂ had two Bi sites and no moments."]}, "run_times": {"this_property": ["HSE06 single point with band energies (20 atoms, 24 k-points, bands at 5 k-points, spin-polarised): 2.7 min on 16 vCPUs (Intel Xeon)."]}}